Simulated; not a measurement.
{"formula": "HgVCl2", "space_group": "P-3m1", "property": "refractive index and optical absorption", "method": {"name": "r²SCAN+U+rVV10 by independent particles, moved to HSE06's gap, without excitons, local fields, phonons or spin–orbit coupling", "program": "dft", "known_error": "We have no test on magnets, and in our tests on 54 other crystals with direct gaps over 1.2 eV, it missed the refractive index measured below the gap by 3% on average."}, "notes": ["In a magnet one shift for all transitions is crude, and those within an ion's own shell, which colour many such crystals, are missing. Its magnetic order, with its orbitals, has less symmetry than the given structure, and so adds to any difference between polarisations. Domains, or warmth, would average that part out. Local fields would lower the index and the absorption most for light polarised perpendicular to its layers. In our tests on four layered semiconductors, that index less the one within the layers was 0.2 to 0.6 too high, so a large birefringence may be half the real one, and a small one many times too small or of the wrong sign. If p, d or f levels of Hg form a band edge, spin–orbit coupling mixes them, which can brighten a weak or forbidden transition, though not one that parity forbids, and can shrink the spread between polarisations.", "Spin–orbit coupling, which is left out, narrows the band gap by an estimated 0.13 eV, and may move the onsets by as much.", "HSE06 can hold up moments and open a false gap in a compound that is really a metal, as many with one d electron or a mixed valence are.", "The onsets share the error of HSE06's gap. In our tests on 44 magnetic insulators of 3d metals, HSE06 missed the measured gap, mostly an edge of absorption, by 0.7 eV on average, and was usually too wide.", "The remaining notes are on the crystal's structure and ground state.", "In our tests on five chlorides and bromides, the gap in r²SCAN with a U was up to 1.5 eV too narrow.", "With spin–orbit coupling a gap in r²SCAN+U+rVV10 is usually too narrow, so it needn't be nearer the real one than the gap without.", "r²SCAN+U+rVV10 can choose the wrong magnetic order, or give one to a crystal that really has none."], "caution": "Some of these results are doubtful; see the notes after them.", "values": {"refractive_index_at_long_wavelengths": 2.33, "electronic_permittivity": 5.43, "refractive_index_at_589_nm": 2.68, "refractive_index_at_589_nm_by_polarisation": {"across c": 2.91, "along c": 2.14}, "birefringence_at_long_wavelengths": 0.41, "birefringence_at_589_nm": 0.808, "abbe_number": null, "onset_of_direct_absorption_at_1_per_μm_eV": 2.55, "onset_above_band_gap_eV": 0.5, "onset_of_direct_absorption_at_10_per_μm_eV": 2.6, "direct_absorption_at_589_nm_per_μm": 0, "efficiency_of_an_ideal_solar_cell_0.5_μm_thick_by_direct_absorption_percent": 9.1}, "structure": {"cell": {"a": 3.535, "c": 9.086}, "sites": [["Hg", "1a", 0, 0, 0], ["V", "1b", 0, 0, 0.5], ["Cl", "2d", "1/3", "2/3", 0.3445]], "relaxed_in": "r²SCAN+U+rVV10 (U = 1 eV on V)", "starting_structure": "a calculated one from the Alexandria database"}, "ground_state": {"method": "r²SCAN+U+rVV10", "program": "dft", "energy_above_hull_meV_per_atom": 61, "magnetic_order": "antiferromagnetic"}, "notes_on_the_results": {"notes": ["Every transition is moved up by 0.14 eV, which makes the least direct gap 2.41 eV, as in HSE06. The band gap in HSE06 is 2.04 eV, and without phonons nothing is absorbed between the two.", "The transition across r²SCAN+U+rVV10's least direct gap is forbidden or nearly so: its Kane energy 2|p|²/m is under 0.01 eV. The first transition at that point whose mean Kane energy is 1 eV or more lies 0.39 eV higher.", "Some polarisation reaches 1 per μm at 2.54 eV, and at 2.99 eV all of them do, a spread of 0.45 eV. By axis, it is first reached at 2.54 eV across c and 2.99 eV along c.", "Up to 9 eV, the mean ε₂, smoothed by 0.1 eV, has peaks of 8.0 at 2.8 eV and 4.8 at 7.1 eV.", "The mean index rises by 0.9134 from 656 to 486 nm, for an Abbe number of 1.8, which doesn't count, since the crystal absorbs at or near those wavelengths.", "Sunlight (AM1.5G) offers 13.6 mA/cm² above the band gap of 2.04 eV, of which a film 500 nm thick on a mirror, with no reflection at its front, absorbs 5.7 by direct transitions. With only the radiative loss of a perfect absorber with that gap, a film's efficiency would be 9.1%. With so indirect a gap a real film also absorbs with a phonon's help, as silicon does, and could be far more efficient.", "The order of its spins splits polarisations that the given structure makes alike, so the spread of the onsets is unsure, and the birefringence may owe something to that order.", "The remaining notes are on the crystal's structure and ground state.", "A non-collinear magnetic order, of which none was calculated, is likely to be lower.", "In its magnetic order, a distortion strains the crystal by up to 0.6% and shifts atoms by up to 0.04 Å, which is averaged out in the structure that is given."]}, "run_times": {"this_property": ["HSE06 single point with band energies (16 atoms, 24 k-points, bands at 5 k-points, spin-polarised): 68 s on 16 vCPUs (Intel Xeon).", "PBEsol+U single point (16 atoms, 9 k-points, spin-polarised): 10 s on 4 vCPUs (Intel Xeon).", "HSE06 single point (16 atoms, 24 k-points, spin-polarised): 29 s on 16 vCPUs (AMD EPYC).", "r²SCAN+U+rVV10 single point with independent-particle optics (16 atoms, 144 k-points, 186 bands, k·p interpolation between the k-points, spin-polarised): 2.2 min on 16 vCPUs (Intel Xeon).", "r²SCAN+U+rVV10 single point with independent-particle optics (16 atoms, 144 k-points, 1 k-point for the optics, 48 empty bands, spin-polarised): 79 s on 16 vCPUs (Intel Xeon).", "Together these used 83 vCPU-minutes."]}}